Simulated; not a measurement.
{"formula": "Y5Zn2In", "space_group": "I4/mcm", "property": "magnetic ground state among collinear orders", "method": {"name": "r²SCAN", "program": "dft", "known_error": "On metals with no moment on V to Ni or in an f shell in our tests, it told rightly whether a magnet has a net moment or is an antiferromagnet in 4 of 7, gave moments to 7 of 18 that have no magnetic order, and made weak magnets' moments several times too large. Its competing phases and elements may have used any of our builds. Put on one zero, their energies agreed within 0.13 meV per atom in nine of ten, but about one magnetic run in fifty ended in another state."}, "notes": ["The moments are spins alone, and a site's is that within a sphere whose radius is about 0.4 of its atom's shortest bond.", "A label such as Y2 counts that element's sites, in the structure's order."], "caution": "Some of these results are doubtful; see the notes after them.", "structure": {"cell": {"a": 8.019, "c": 13.286}, "sites": [["Y", "4c", 0, 0, 0], ["Y", "16l", 0.1608, 0.6608, 0.1441], ["Zn", "8h", 0.3711, 0.8711, 0], ["In", "4a", 0, 0, 0.25]], "relaxed_in": "r²SCAN", "starting_structure": "a calculated one from the Alexandria database"}, "values": {"magnetic_order": "ferromagnetic", "kind_of_order_is_decided_in_this_method": false, "net_moment_μB_per_formula_unit": 0.96, "magnetisation_T": 0.052, "site_moments_μB": {"Y2": 0.08, "In": 0.04}, "spin_polarisation_at_fermi_level_percent": -4, "list_of_orders": [{"order": "parallel spins", "energy_meV_per_magnetic_atom": 0}, {"order": "no moments", "energy_meV_per_magnetic_atom": 6.8}]}, "ground_state": {"method": "r²SCAN", "program": "dft", "energy_above_hull_meV_per_atom": 13}, "notes_on_the_results": {"notes": ["By their coarse meshes of k-points, the list's energies can be several meV off.", "The polarisation is averaged over about 0.1 eV, and is negative since it favours the minority spin.", "The magnetic order is undecided, since a rougher run with opposed spins, which are slight within the atomic spheres, ended near or below parallel spins and wasn't followed up. The values are for the lowest of the other states. DFT often gives a metal weak moments that the real one lacks, so this one's may not be real.", "No state is clearly lower than this one, of those found from seven collinear starts. The list's distances and energies, per magnetic atom, are from rougher runs with fewer k-points, on the structure relaxed from parallel spins. With the two compared states relaxed and with the full k-points, the best other state lies 5.4 meV per magnetic atom higher. One rougher run, whose opposed spins are slight within the atomic spheres, ended 0.1 meV per magnetic atom above parallel spins, and isn't counted among the other states. So parallel spins may lead by less or not at all. The atoms that count as magnetic here are 4/5 of the Y."]}}